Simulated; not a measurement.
{"formula": "Zr2O", "space_group": "P-3m1", "property": "Bader charges", "method": {"name": "r²SCAN, with Bader's analysis of the density", "program": "our DFT code", "known_error": "In our tests on over 100 crystals, our DFT code's and VASP's mean charges of an element differed by 0.01 e in the median, and by about 0.3 e at most, in perchlorates, where our DFT code's match a calculation with all the electrons."}, "notes": ["A Bader charge is not an oxidation state: in a salt it's usually smaller, and in an alloy it also counts how the atoms share the space.", "Our own script averages the atoms' charges, and gives any maximum of the density on a bond between two like atoms of a non-metal or metalloid to those atoms.", "Electrons between the atoms, as in an electride, count as an atom's unless the density has a maximum there."], "structure": {"cell": {"a": 3.275, "c": 5.195}, "sites": [["Zr", "2d", "1/3", "2/3", 0.2584], ["O", "1a", 0, 0, 0]], "relaxed_in": "r²SCAN", "starting_structure": "a calculated one from the Alexandria database"}, "values": {"mean_charges_e": {"Zr": 0.75, "O": -1.51}, "mean_basin_volumes_Å3": {"Zr": 18.6, "O": 11.1}}, "ground_state": {"method": "r²SCAN", "program": "our DFT code", "energy_above_hull_meV_per_atom": 73, "magnetic_order": "none"}, "notes_on_the_results": {"notes": ["The remaining notes are on the crystal's structure and ground state.", "The crystal lies 73 meV per atom above another structure of this formula, one from OQMD in space group P-31m."]}, "run_times": {"this_property": ["Our DFT code, r²SCAN single point with Bader charges (3 atoms, 5,200 k-points): 20 s on 4 vCPUs (Intel Xeon)."]}}